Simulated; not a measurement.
{"formula": "NaMn2CrF8", "space_group": "Cmmm", "property": "orbital make-up of the electronic states", "method": {"name": "r²SCAN+U (U = 1.7 eV on Mn and 1 eV on Cr), with Löwdin's projections of the states", "program": "our DFT code", "known_error": "In our tests on eleven compounds of Cr to Ni, VASP's U, which acts on other orbitals than our DFT code's, gave the d states 1 to 9 points more of the valence edge, in one made the lowest empty state another band's, and moved the d states' centre up by up to 0.4 eV and the anion's p down by up to 0.6 in the five where those were compared, while another choice of orbitals often changes a share by 10 to 60% of itself."}, "notes": ["Our DFT code projects the states on free atoms' orbitals, made orthogonal by Löwdin's method, and our own script averages over energy, so counts and shares are approximate.", "A shell's centre is the mean energy of the middle 80% of its filled states, over all its element's atoms, and its marks are the means around their 10% and 90% points. Its count includes its share of the bonds, so a formally empty shell has one too.", "What a shell has below the lowest energy that is counted, as in the 2s bands of N, O and F, is left out, so its count can be short.", "Energies are from the valence-band top, and states are counted down to −12 eV. A shell may have gaps between its marks, so its centre is a mean and needn't be a level. Weight in a distant band can pull a mark far out, and the centre too.", "The U lowers the filled states of the shell that it acts on and raises the empty ones, so these figures depend on its size.", "The shares of the highest filled and the lowest empty state are means over any states that are degenerate with them. Those within 0.3 eV can differ, since a flatter band nearby can outweigh that state.", "The rest of the states lies in shells that aren't named, such as most elements' outer s, or in no orbital, as between the atoms. Most metals' empty p shells aren't projected on, so their neighbours' counts and shares take in part of that weight.", "The remaining notes are on the crystal's structure and ground state.", "In our tests on five chlorides and bromides, the gap in r²SCAN with a U was up to 1.5 eV too narrow. We have tested no fluoride, whose gap may be several eV too narrow.", "r²SCAN+U can choose the wrong magnetic order, or give one to a crystal that really has none."], "values": {"filled_shells": {"Mn 3d": {"electrons_per_atom": 5.1, "centre_eV": -1.94, "lower_mark_eV": -5.2, "upper_mark_eV": -0.4}, "Cr 3d": {"electrons_per_atom": 3.8, "centre_eV": -3.02, "lower_mark_eV": -6.2, "upper_mark_eV": -1.0}, "F 2p": {"electrons_per_atom": 5.7, "centre_eV": -4.56, "lower_mark_eV": -6.1, "upper_mark_eV": -2.9}}, "shares_within_0.3_eV_of_the_valence_band_top_percent": {"Mn 3d": 63, "F 2p": 33, "Cr 3d": 3, "the rest": 1}, "shares_within_0.3_eV_of_the_conduction_band_bottom_percent": {"Cr 3d": 74, "F 2p": 16, "Mn 3d": 1, "the rest": 9}, "shares_of_the_highest_filled_state_percent": {"Mn 3d": 58, "F 2p": 35, "Cr 3d": 6, "the rest": 1}, "shares_of_the_lowest_empty_state_percent": {"Cr 3d": 75, "F 2p": 12, "the rest": 12}, "other_spins_edge_below_the_valence_band_top_eV": 3.03, "other_spins_edge_above_the_conduction_band_bottom_eV": 1.35, "top_and_bottom_have_opposite_spins": false}, "structure": {"cell": {"a": 6.802, "b": 6.833, "c": 6.585}, "sites": [["Na", "2a", 0, 0, 0], ["Mn", "4l", 0, 0.5, 0.2478], ["Cr", "2d", 0, 0, 0.5], ["F", "4i", 0, 0.3133, 0], ["F", "4j", 0, 0.2859, 0.5], ["F", "8o", 0.1935, 0, 0.2892]], "relaxed_in": "r²SCAN+U (U = 1.7 eV on Mn and 1 eV on Cr)", "starting_structure": "a calculated one from the Alexandria database"}, "ground_state": {"method": "r²SCAN+U", "program": "our DFT code", "energy_above_hull_meV_per_atom": 15, "magnetic_order": "ferromagnetic"}, "run_times": {"this_property": ["Our DFT code, r²SCAN+U single point with density of states (12 atoms, 100 k-points, 1,296-point k-mesh for the density of states, spin-polarised): 38 s on 16 vCPUs (Intel Xeon)."]}}